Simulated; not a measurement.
{"formula": "BiMn2O5", "space_group": "Pbam", "property": "the electronic and static permittivities, Born charges and optical vibrations at Γ", "method": {"name": "the dielectric response, starting from the crystal as relaxed in r²SCAN+U (U = 1.7 eV on Mn)", "program": "our DFT code", "run_in": "r²SCAN+U, with HSE06's ε∞", "by_quantity": ["birefringence: HSE06, on the structure from r²SCAN+U, of the electrons alone, at long wavelengths; in size", "electronic permittivity: HSE06, on the structure from r²SCAN+U", "refractive index: HSE06, on the structure from r²SCAN+U, of the electrons alone, at long wavelengths"], "in_general": "Perturbation theory gives the electronic permittivity and, except in most magnets, the Born charges. Where it can't take the ground state's functional, another stands in. Harmonic vibrations give the ions' part. Against measurements, r²SCAN's electronic permittivity was typically 5% off (HSE06's 2%), at worst 31% high or 66% low, and the top frequency 3%. Across 120 crystals, r²SCAN's static permittivity was typically 4% off below 20, and 21% above. Our DFT code gives the electrons' response and force constants. A repeat uses VASP. Our own scripts take slopes where runs give only forces or Berry phases, impose symmetry and sum rules, find the modes, and apply Gonze and Lee's formulas."}, "caution": "Some of these results are doubtful; see the notes after them.", "structure": {"cell": {"a": 7.562, "b": 8.555, "c": 5.785}, "sites": [["Bi", "4g", 0.158, 0.3348, 0], ["Mn", "4e", 0, 0, 0.259], ["Mn", "4h", 0.0927, 0.6503, 0.5], ["O", "4f", 0, 0.5, 0.2859], ["O", "4g", 0.1543, 0.0561, 0], ["O", "4h", 0.1448, 0.0727, 0.5], ["O", "8i", 0.1128, 0.8004, 0.2531]], "relaxed_in": "r²SCAN+U (U = 1.7 eV on Mn)", "starting_structure": "a measured one from the Crystallography Open Database"}, "values": {"electronic_permittivity": "6.48 (in HSE06, on the structure from r²SCAN+U)", "static_permittivity": 25.5, "refractive_index": "2.546 (in HSE06, on the structure from r²SCAN+U)", "birefringence": "0.287 (in HSE06, on the structure from r²SCAN+U)", "lowest_optical_vibration_at_Γ_in_cm⁻¹": "67 (in r²SCAN+U)", "highest_vibration_at_Γ_without_the_longitudinal_shift_in_cm⁻¹": "665 (in r²SCAN+U)", "highest_vibration_at_Γ_with_the_longitudinal_shift_in_cm⁻¹": 705}, "notes_on_the_results": {"notes": ["Our DFT code calculated the vibrations at Γ and the Born charges in r²SCAN+U, from the forces and the Berry phases with atoms moved, for the relaxed crystal, in its magnetic order and averaged over that order's domains. Perturbation theory here doesn't take that functional with spin, so the electronic permittivity is HSE06's, on the same structure. The field's k-mesh was a little too coarse. So the response is corrected by half of the change that PBEsol+U shows from that mesh to a converged one, since HSE06's electronic permittivity changed by about that share in our tests. Uncorrected, its mean is 6.38. In our tests HSE06's electronic permittivity was 5% below the measured one in MnO, and 7 to 25% below PBEsol+U's in four oxides.", "Electronic permittivity ε∞, with the ions held: 5.63 along a, 6.75 along b and 7.07 along c, with a mean of 6.48. Well below the gap and above the vibrations, the mean gives a refractive index of 2.546, and the birefringence is 0.287.", "Born charges in e, as means over directions, with their range over an element's sites: Bi +5.06, Mn +3.43 to +4.01, O −2.86 to −1.92.", "Static permittivity, with the ions free and the cell held: 24.8 along a, 31.2 along b and 20.5 along c, with a mean of 25.5. Of the 19.0 that the ions add to the mean, 3.55 comes from the vibration at 95 cm⁻¹ (kinetic energy 52% Bi, 29% Mn and 19% O), 2.63 from that at 79 cm⁻¹ (75% Bi and 17% Mn) and 2.03 from that at 399 cm⁻¹ (73% O and 27% Mn). The lowest vibration that adds 0.1 or more is at 67 cm⁻¹ (62% Bi, 20% O and 18% Mn), and adds 1.73. The polar vibrations' mean frequency, weighted by what each adds and taken over inverse squares, is 115 cm⁻¹.", "Optical vibrations at Γ, without the longitudinal shift, run from 67 to 665 cm⁻¹, and number 93. The lowest one's kinetic energy is 62% Bi, 20% O and 18% Mn, and the highest one's 91% O. With the field that a long polar wave brings, the highest frequency in any direction is 705 cm⁻¹, and that vibration's kinetic energy is 75% O and 23% Mn.", "A comparison in PBEsol, with a U of 3.9 eV on Mn, on the crystal relaxed again, gave no result. One of its runs stopped before its end."], "on_the_method": {"caveats": ["Our DFT code calculated the vibrations at Γ and the Born charges in r²SCAN+U, from the forces and the Berry phases with atoms moved, for the relaxed crystal, in its magnetic order and averaged over that order's domains. Perturbation theory here doesn't take that functional with spin, so the electronic permittivity is HSE06's, on the same structure. The field's k-mesh was a little too coarse. So the response is corrected by half of the change that PBEsol+U shows from that mesh to a converged one, since HSE06's electronic permittivity changed by about that share in our tests. Uncorrected, its mean is 6.38. In our tests HSE06's electronic permittivity was 5% below the measured one in MnO, and 7 to 25% below PBEsol+U's in four oxides."]}}, "run_times": {"this_calculation": ["Our DFT code, r²SCAN+U finite-difference Γ-point phonons with their ground state (64 atoms, 24 k-points, spin-polarised): 3.6 h on 16 vCPUs (AMD EPYC).", "Our DFT code, r²SCAN+U single point with Berry-phase polarisation, 57 runs (64 atoms, 40 k-points, spin-polarised): 6.4 to 42 min each on 16 vCPUs, summing to 16 h.", "Our DFT code, HSE06 single point (64 atoms, 6 k-points, spin-polarised): 36 min on 16 vCPUs (Intel Xeon).", "Our DFT code, HSE06 DFPT permittivity and Born charges with their ground state (64 atoms, 6 k-points, spin-polarised): 65 min on 32 vCPUs (AMD EPYC).", "Our DFT code, PBEsol+U single point, 2 runs (64 atoms, 12 k-points, spin-polarised): 61 to 81 s each on 4 vCPUs (Intel Xeon).", "Our DFT code, PBEsol+U single point, 2 runs (64 atoms, 60 k-points, spin-polarised): 39 s to 1.8 min each on 16 vCPUs.", "Our DFT code, PBEsol+U search for the lowest filling of the orbitals (64 atoms, 4 k-points, spin-polarised, light settings): 61 s on 4 vCPUs (Intel Xeon).", "Our DFT code, PBEsol+U single point with band energies, 5 runs (64 atoms, 60 k-points, spin-polarised): from 1.7 min (bands at 27 k-points) to 5.5 min (bands at 81 k-points) on 16 vCPUs, summing to 18 min.", "Our DFT code, PBEsol+U DFPT permittivity and Born charges with their ground state (64 atoms, 6 k-points, spin-polarised): 17 min on 16 vCPUs (Intel Xeon).", "Our DFT code, PBEsol+U DFPT permittivity and Born charges with their ground state (64 atoms, 36 k-points, 192-point k-mesh for the field's response in a reduced basis, spin-polarised): 24 min on 32 vCPUs (AMD EPYC).", "Our DFT code, PBEsol+U relaxation (64 atoms, 12 k-points, spin-polarised, 6 steps): 46 s on 16 vCPUs (Intel Xeon).", "Our DFT code, PBEsol+U DFPT Γ-point phonons, permittivity and Born charges with their ground state, unfinished (64 atoms, 36 k-points, spin-polarised): 5.0 h on 32 vCPUs (AMD EPYC).", "Together these used 534 vCPU-hours."]}}